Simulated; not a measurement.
{"material": "amorphous Al₄₃Y₃₈Hf₁₉ oxide", "nominal_atomic_percent": {"Al": 16.57, "Hf": 7.32, "O": 61.46, "Y": 14.64}, "how_its_cells_were_made": "The learned potential PET-MAD-S 1.6 cooled 6 melts of about 100 atoms (starting temperature 3300 to 4300 K) at 73 to 96 K/ps, with its pressure corrected to DFT's, to 45% of their starting temperature, and then to 300 K in a few ps. VASP, in r²SCAN+rVV10 without spin, then relaxed each glass's atoms and volume at 0 K. Springs kept the hot anions from pairing. So fast a quench leaves more disorder than a real glass has, and the composition may really crystallise or unmix.", "cell": "Number 5 of 6. One cell's values scatter about the glass's.", "atoms_in_the_cell": {"Al": 16, "Hf": 8, "O": 61, "Y": 14}, "structure": {"method": "A learned potential's quench, last relaxed in r²SCAN+rVV10 by our DFT code.", "cubic_cell_side_angstrom": 10.765, "positions_angstrom": {"Al": [[8.38, 5.55, 8.38], [1.58, 10.2, 8.08], [4.51, 5.9, 9.6], [10.56, 6.41, 10.09], [1.83, 9.93, 0.2], [6.73, 8.82, 2.83], [7.45, 0.46, 4.53], [7.58, 4.74, 5.26], [1.95, 7.36, 8.17], [10.07, 10.6, 5.77], [2.58, 3.68, 3.7], [10.09, 2.47, 4.99], [5.13, 6.82, 4.5], [6.68, 8.0, 8.66], [8.18, 6.28, 1.33], [6.28, 3.58, 7.79]], "Hf": [[6.91, 0.04, 7.62], [1.91, 2.41, 6.34], [7.51, 0.31, 0.16], [8.16, 3.08, 2.61], [3.91, 1.55, 1.21], [3.52, 5.11, 6.84], [10.55, 1.31, 1.23], [5.25, 4.93, 1.92]], "O": [[7.94, 7.49, 2.62], [6.9, 1.63, 3.38], [0.58, 1.13, 5.31], [6.11, 0.36, 5.71], [9.26, 10.39, 0.91], [2.9, 2.07, 4.5], [0.13, 2.54, 10.47], [5.36, 7.44, 9.61], [5.67, 8.49, 4.2], [6.52, 3.62, 6.06], [1.78, 1.96, 1.72], [10.31, 2.89, 6.87], [1.88, 4.72, 2.47], [9.99, 2.11, 3.0], [5.58, 0.97, 0.11], [1.64, 6.56, 6.61], [2.73, 8.9, 7.9], [2.73, 9.5, 4.93], [3.05, 6.16, 8.7], [8.86, 1.14, 5.33], [2.83, 8.5, 0.34], [1.09, 5.86, 0.28], [8.62, 9.77, 6.74], [8.45, 5.52, 6.65], [3.66, 4.55, 4.84], [0.29, 9.71, 7.0], [7.16, 9.54, 9.43], [0.7, 10.18, 9.63], [6.56, 4.17, 3.32], [6.46, 8.48, 7.01], [8.55, 0.7, 9.03], [8.39, 2.09, 0.82], [0.87, 3.79, 4.75], [6.72, 6.21, 4.89], [8.22, 7.23, 8.74], [8.96, 3.88, 4.49], [4.48, 6.44, 2.9], [7.94, 9.71, 3.79], [2.21, 0.99, 7.7], [3.81, 0.05, 2.42], [0.88, 10.26, 1.66], [6.7, 5.56, 0.76], [3.59, 2.88, 10.36], [6.47, 9.54, 1.27], [3.97, 2.86, 6.83], [10.05, 6.69, 5.01], [5.12, 4.84, 8.26], [3.93, 5.42, 0.43], [5.0, 10.33, 8.23], [10.52, 9.62, 4.33], [0.85, 7.41, 2.93], [9.06, 4.85, 1.92], [4.19, 3.19, 2.48], [9.44, 7.2, 0.45], [6.26, 1.88, 8.16], [7.63, 4.05, 8.8], [4.2, 6.93, 5.98], [1.83, 4.12, 7.38], [10.01, 5.11, 8.96], [0.36, 7.57, 8.9], [3.12, 0.24, 10.44]], "Y": [[5.15, 2.59, 4.69], [1.98, 0.22, 3.59], [1.11, 8.09, 5.11], [8.02, 7.87, 5.44], [4.78, 9.46, 10.5], [4.12, 1.57, 8.75], [4.44, 9.18, 6.25], [1.85, 3.84, 0.33], [9.58, 9.24, 8.82], [2.53, 6.82, 1.64], [9.85, 8.83, 2.37], [10.72, 5.11, 6.62], [9.42, 2.73, 8.9], [10.66, 5.35, 3.3]]}}, "density": {"method": "The volume that VASP's r²SCAN+rVV10 gave after the learned potential's quench.", "known_error": "It was 4% from the measured density (root mean square) in 45 oxide glasses and dense films.", "g_per_cm3": 5.43}, "thermal_conductivity": {"method": "Calculated by the harmonic theory of Allen and Feldman, in r²SCAN+rVV10 without spin, by our plane-wave PAW DFT code. That relaxed the cell's atoms again at its volume, to 0.003 eV/Å, and found its force constants by perturbation theory, at 500 eV and Γ. They were interpolated to 4×4×4 wavevectors, with the long-ranged forces of the Born charges. A mode's diffusivity sums its couplings to the others by the heat flux, and we gave that sum's delta function a Gaussian's standard deviation of 1.2 meV, which is four spacings of the lower half of the modes. The modes have Bose–Einstein statistics, and the structure is frozen at every temperature. Anharmonicity, the long free paths of sound waves, any electrons' heat and a film's interfaces are left out.", "known_error": "It usually reads low, and it failed its check on films. For about 55 bulk oxide glasses at room temperature, it gave a median 0.8 of the measured value, and 0.65 to 1.1 for eight in ten. About a quarter of those were measured as diffusivities, which we multiplied by our own heat capacities. For 19 oxide and nitride films the median was 0.8 too, but that range was 0.5 to 1.6, and it predicted the changes between one laboratory's films no better than assuming none. In–Zn and In–Ga–Zn oxides read 0.45 to 0.75, and no oxide of Hf or Zr could be checked. Other temperatures are nearly unchecked, and the cold values can be much lower still, as Si₃N₄'s was at 100 K.", "at_300_k_w_per_m_k": 0.917, "along_x_y_and_z_at_300_k_w_per_m_k": [0.983, 0.906, 0.862], "by_temperature_w_per_m_k": {"100 K": 0.431, "150 K": 0.616, "200 K": 0.751, "250 K": 0.848, "300 K": 0.917, "400 K": 1.0, "500 K": 1.05, "600 K": 1.08}}, "dielectric_response": {"method": "Perturbation theory in r²SCAN+rVV10 by our DFT code, on a shifted 2×2×2 mesh, with the ions' part from the harmonic modes at Γ. One soft mode can dominate that part in a cell.", "known_error": "These weren't themselves checked against measurements. In 356 oxide cells both constants were a median 2% above those of a method in VASP, whose static constant erred by about 25% against measured oxides. That one was 1.6 to 1.8 times too high for five of nine films with much La or Zr, and only 0.4 to 0.6 of the four highest measured constants, those of Nb₂O₅, SrTa₂O₆, LaLuO₃ and a bismuth borate.", "electronic_dielectric_constant": 3.54, "static_dielectric_constant": 14.7, "mean_born_charges_e": {"Al": 2.79, "Hf": 4.53, "O": -2.17, "Y": 3.7}}, "run_times": ["r²SCAN+rVV10 relaxation, perturbation theory with a field and Allen–Feldman sums in our DFT code (99 atoms): 497 s on 16 vCPUs (AMD EPYC)."]}